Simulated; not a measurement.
{"formula": "BaCo2Sn4O11", "space_group": "C2/c", "property": "refractive index and optical absorption", "method": {"name": "r²SCAN+U by independent particles, moved to HSE06's gap, without excitons, local fields, phonons or spin–orbit coupling", "program": "dft", "known_error": "We have no test on magnets, and in our tests on 54 other crystals with direct gaps over 1.2 eV, it missed the refractive index measured below the gap by 3% on average."}, "notes": ["In a magnet one shift for all transitions is crude, and those within an ion's own shell, which colour many such crystals, are missing.", "The onsets share the error of HSE06's gap. In our tests on 44 magnetic insulators of 3d metals, HSE06 missed the measured gap, mostly an edge of absorption, by 0.7 eV on average, and was usually too wide.", "The remaining notes are on the crystal's structure and ground state.", "In our tests on oxides, the gap in r²SCAN with a U missed measured ones by 0.5 eV on average, and was about as often too wide as too narrow.", "r²SCAN+U can choose the wrong magnetic order, or give one to a crystal that really has none."], "values": {"refractive_index_at_long_wavelengths": 1.97, "electronic_permittivity": 3.9, "refractive_index_at_589_nm": 2.02, "refractive_index_at_589_nm_by_polarisation": {"nearly perpendicular to the ab plane": 1.98, "at 5° from a": 2.03, "nearly perpendicular to the ac plane": 2.04}, "birefringence_at_long_wavelengths": 0.055, "birefringence_at_589_nm": 0.059, "abbe_number": null, "onset_of_direct_absorption_at_1_per_μm_eV": 3.71, "onset_above_band_gap_eV": 1.25, "onset_of_direct_absorption_at_10_per_μm_eV": 4.71, "direct_absorption_at_589_nm_per_μm": 0, "efficiency_of_an_ideal_solar_cell_0.5_μm_thick_by_direct_absorption_percent": 1.2}, "structure": {"cell": {"a": 6.079, "b": 10.611, "c": 14.092, "beta": 89.94}, "sites": [["Ba", "4e", 0, 0.1681, 0.25], ["Co", "4c", 0.25, 0.25, 0], ["Co", "4e", 0, 0.8317, 0.25], ["Sn", "4a", 0, 0, 0], ["Sn", "4d", 0.25, 0.25, 0.5], ["Sn", "8f", 0.0079, 0.4971, 0.3538], ["O", "4e", 0, 0.6449, 0.25], ["O", "8f", 0.0042, 0.3262, 0.4188], ["O", "8f", 0.0083, 0.1636, 0.5773], ["O", "8f", 0.2209, 0.425, 0.2472], ["O", "8f", 0.2369, 0.0849, 0.0815], ["O", "8f", 0.2425, 0.0862, 0.4173]], "relaxed_in": "r²SCAN+U (U = 2.3 eV on Co)", "starting_structure": "a calculated one from the Materials Project"}, "ground_state": {"method": "r²SCAN+U", "program": "dft", "energy_above_hull_meV_per_atom": 0, "magnetic_order": "antiferromagnetic"}, "notes_on_the_results": {"notes": ["Every transition is moved up by 0.85 eV, which makes the least direct gap 2.54 eV, as in HSE06. The band gap in HSE06 is 2.46 eV, and without phonons nothing is absorbed between the two.", "The transition across r²SCAN+U's least direct gap is forbidden or nearly so: its Kane energy 2|p|²/m is under 0.01 eV. The first transition at that point whose mean Kane energy is 1 eV or more lies 1.52 eV higher.", "Direct absorption that is under 1 per μm, but can still matter in a thick piece, begins at the least direct gap of 2.54 eV.", "Some polarisation reaches 1 per μm at 3.40 eV, and at 3.93 eV all of them do, a spread of 0.53 eV. The first polarisation lies at 26° from b and the last at 6° from c, 88° apart.", "Up to 10 eV, the mean ε₂, smoothed by 0.1 eV, has a peak of 3.9 at 9.3 eV.", "The mean index rises by 0.0359 from 656 to 486 nm, for an Abbe number of 28.4, which doesn't count, since the crystal absorbs at or near those wavelengths.", "Sunlight (AM1.5G) offers 6.7 mA/cm² above the band gap of 2.46 eV, of which a film 500 nm thick on a mirror, with no reflection at its front, absorbs 0.6 by direct transitions. With only the radiative loss of a perfect absorber with that gap, a film's efficiency would be 1.2%."]}, "run_times": {"this_property": ["HSE06 single point with band energies (72 atoms, 6 k-points, bands at 3 k-points, spin-polarised): 3.6 min on 32 vCPUs (AMD EPYC).", "r²SCAN+U single point with independent-particle optics (72 atoms, 54 k-points, 592 bands, k·p interpolation between the k-points, spin-polarised): 19 min on 16 vCPUs (AMD EPYC).", "r²SCAN+U single point with independent-particle optics (72 atoms, 54 k-points, 1 k-point for the optics, 159 empty bands, spin-polarised): 62 min on 16 vCPUs (AMD EPYC).", "Together these used 24 vCPU-hours."]}}